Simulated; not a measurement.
{"formula": "Ba2Zn3SnGe4", "space_group": "P-4m2", "property": "optical response and colour of a metal", "method": {"name": "r²SCAN", "program": "dft", "known_error": "In our tests on 21 metals, its reflectance near 633 nm missed the measured one by 4 percentage points in the median, but by 19 to 28 in copper, TiN and AuAl₂, and in an earlier test by 38 in VN."}, "notes": ["The spectrum is that of independent particles, without local fields or spin–orbit coupling. The free electrons' damping isn't calculated, but taken as 0.1 eV. The transitions between bands are smeared by 0.1 eV, and their lifetimes, which would smooth peaks and dips, are left out.", "A reflectance is a flat surface's at normal incidence, and the colour is that of its mirror reflection in daylight. They and ε are means over polarisations. The film is free-standing and has that mean ε, and the sunlight is AM1.5G. The sphere is far smaller than the wavelength, and a value for a range is a mean over photon energy.", "The lowest plasmon is taken as the first energy at which ε₁ rises through zero with an ε₂ under 2, or under 5 if that zero is sharp. The strongest peak of energy loss can lie far higher. Over 8 eV ε₁ often grazes zero, so the plasmon can be many eV wide, and another zero could have counted. Its energy hasn't been tested against measurement."], "structure": {"cell": {"a": 4.697, "c": 10.533}, "sites": [["Ba", "2g", 0, 0.5, 0.2609], ["Zn", "1a", 0, 0, 0], ["Zn", "2g", 0, 0.5, 0.6173], ["Sn", "1b", 0.5, 0.5, 0], ["Ge", "1c", 0.5, 0.5, 0.5], ["Ge", "1d", 0, 0, 0.5], ["Ge", "2g", 0, 0.5, 0.863]], "relaxed_in": "r²SCAN", "starting_structure": "a calculated one from the Alexandria database"}, "values": {"unscreened_plasma_energy_of_free_electrons_eV": 4.96, "least_unscreened_plasma_energy_over_polarisations_eV": 0.74, "polarisation_of_plasmon_and_onset": "across c", "lowest_plasmon_eV": 12.1, "interband_onset_eV": null, "reflectance_percent": {"450 nm": 58, "550 nm": 56, "633 nm": 56, "650 nm": 56}, "permittivity_at_633_nm": {"ε1": 4.7, "ε2": 23}, "interband_ε2": {"0.5 eV": 24, "0.75 eV": 14, "1 eV": 16, "1.25 eV": 22, "1.5 eV": 22, "2 eV": 23, "3 eV": 17, "5 eV": 6.3}, "colour_CIELAB": {"L*": 79, "a*": 1, "b*": -2, "C*": 2}, "sunlight_absorbed_by_an_opaque_piece_percent": 41, "daylight_through_a_10_nm_film_percent": 19, "width_of_hyperbolic_range_eV": 0.63, "absorption_of_a_small_sphere_in_water_um2_per_um3": {"400 to 700 nm": 12, "700 to 1350 nm": 4.7}, "mean_interband_ε2_from_800_to_2500_nm": 18}, "ground_state": {"method": "r²SCAN", "program": "dft", "energy_above_hull_meV_per_atom": 61, "magnetic_order": "none"}, "notes_on_the_results": {"notes": ["The free electrons' plasma energy is 4.96 eV (6.0 across c and 0.7 along c). The plasmon is given for light polarised across c, where the crystal conducts best. With the transitions between bands, the lowest plasmon lies at 12.10 eV, where that polarisation's ε₁ rises through zero and ε₂, with the free electrons' part, is 0.56.", "Up to 8 eV, the mean ε₂ of the transitions between bands has a local peak of 23 at 2.1 eV. For light polarised across c, the ε₂ of the transitions between bands is already over 1 at 0.3 eV, the lowest energy that is looked at, so no onset is given. A clear window, in which it stays under 1 just above the plasmon, is looked for only where the plasmon lies under 5 eV.", "At 633 nm, by axis, ε is −2.1 + 20i across c and 18 + 28i along c.", "The absorption of a small sphere of it in water has no strong, clear peak between 0.5 and 5 eV, but rises to 76 μm² per μm³ by 5 eV. The sphere's plasmon needs ε₁ near −3.5 and a small ε₂.", "From 0.3 eV, the lowest energy that is looked at, to 0.93 eV the crystal is hyperbolic: ε₁ is negative for one polarisation and positive for another, and in both larger in size than ε₂. The loss matters least at 0.60 eV, where ε is −86 + 38i across c and 25 + 11i along c. Its upper end is set by the negative ε₁, and just beyond it ε is −19 + 20i across c."]}, "run_times": {"this_property": ["r²SCAN single point with independent-particle optics (10 atoms, 256 k-points, 128-point k-mesh for the optics, 141 bands, k·p interpolation between the k-points): 97 s on 4 vCPUs (AMD EPYC)."]}}